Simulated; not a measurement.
{"formula": "La2MgVN", "space_group": "P4/mmm", "property": "altermagnetism and spin splitting", "method": {"name": "r²SCAN", "program": "dft", "known_error": "Its classing of a given order agreed with a second analysis for all 137 antiferromagnets in our tests, so it is as sure as the calculated order and structure."}, "notes": ["The remaining notes are on the crystal's structure and ground state.", "r²SCAN can give a metal moments that are too large, or that the real one lacks, and can choose the wrong order."], "values": {"is_altermagnet": false, "largest_spin_moment_within_a_sphere_μB": 1.44}, "structure": {"cell": {"a": 5.411, "c": 3.892}, "sites": [["La", "2e", 0, 0.5, 0.5], ["Mg", "1a", 0, 0, 0], ["V", "1c", 0.5, 0.5, 0], ["N", "1d", 0.5, 0.5, 0.5]], "relaxed_in": "r²SCAN", "starting_structure": "a calculated one from the Alexandria database"}, "ground_state": {"method": "r²SCAN", "program": "dft", "energy_above_hull_meV_per_atom": 48, "magnetic_order": "antiferromagnetic"}, "notes_on_the_results": {"notes": ["In the calculated order, spins are parallel out to 3.89 Å, and opposed in all of the V–V pairs at 5.41 Å and in all at 6.67 Å. The real crystal's pattern can be another.", "It isn't an altermagnet, since a translation takes one spin's atoms to the other's, which makes the two spins' bands the same at every k-point. None of the orders that were searched is one."]}}